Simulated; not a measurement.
{"series": "β-Hydride elimination from vinyl in Ge(vinyl)Z3, in the gas", "what_changes": "the ligand Z, which stays", "about": "These values are gathered from the members' own records, and the series may have further members that aren't given here. A pair of members is compared in the methods that have both. The methods disagree on it if two put it in opposite orders, each by more than any stated margin, and it's otherwise too close to tell if one is within that margin. Signs are counted likewise. A percentage is null where the mean size is within the margin. Agreement between methods doesn't show that they're right.", "quantities": [{"quantity": "the reaction's enthalpy at 298 K, in kJ/mol", "methods_and_checks": ["Single points, in Gaussian bases, on PBE0-D3(BJ) structures, with shared vibrational and spin–orbit terms. CCSD(T) is in a triple-zeta basis, with MP2's correction to quadruple zeta. A member may never have been made. The check that follows covers only the members that are marked as within it. On 16 measured enthalpies of reductive elimination (of H2, CH4, SiH4 or a halogen, mostly from groups 13 and 14), ωB97M-V is off by a mean of 11 kJ/mol (3.7%), and passes the marks that were set beforehand."], "members": [{"member": "GeH3(vinyl) (Z = H)", "ωB97M-V": 158.2, "PBE0-D3(BJ)": 178.0, "r²SCAN-D4": 168.0, "ωB97M(2)": 155.2, "CCSD(T)": 154.0}, {"member": "GeMe3(vinyl) (Z = Me)", "ωB97M-V": 166.7, "PBE0-D3(BJ)": 185.6, "r²SCAN-D4": 176.1, "ωB97M(2)": 163.7, "CCSD(T)": 163.1}, {"member": "Ge(vinyl)4 (Z = vinyl, vinyl)", "ωB97M-V": 166.5, "PBE0-D3(BJ)": 185.7, "r²SCAN-D4": 175.9, "ωB97M(2)": 164.1, "CCSD(T)": 163.1}, {"member": "Ge(vinyl)Cl3 (Z = Cl)", "ωB97M-V": 180.2, "PBE0-D3(BJ)": 199.8, "r²SCAN-D4": 191.0, "ωB97M(2)": 177.9, "CCSD(T)": 176.5}], "agreement": {"margin": 4.0, "all methods": {"on_each_member's_sign": {"agree": 4, "disagree": 0}, "on_each_pair's_order": {"agree": 5, "disagree": 0, "too_close_to_tell": 1}}, "PBE0-D3(BJ) against ωB97M-V": {"on_each_member's_sign": {"agree": 4, "disagree": 0}, "on_each_pair's_order": {"agree": 5, "disagree": 0, "too_close_to_tell": 1}, "mean_difference": 19.4, "mean_absolute_difference_as_percent_of_the_mean_size": 11.5, "mean_absolute_difference_in_changes_between_members_as_percent_of_their_mean_size": 4.7}, "r²SCAN-D4 against ωB97M-V": {"on_each_member's_sign": {"agree": 4, "disagree": 0}, "on_each_pair's_order": {"agree": 5, "disagree": 0, "too_close_to_tell": 1}, "mean_difference": 9.85, "mean_absolute_difference_as_percent_of_the_mean_size": 5.9, "mean_absolute_difference_in_changes_between_members_as_percent_of_their_mean_size": 6.9}, "ωB97M(2) against ωB97M-V": {"on_each_member's_sign": {"agree": 4, "disagree": 0}, "on_each_pair's_order": {"agree": 5, "disagree": 0, "too_close_to_tell": 1}, "mean_difference": -2.67, "mean_absolute_difference_as_percent_of_the_mean_size": 1.6, "mean_absolute_difference_in_changes_between_members_as_percent_of_their_mean_size": 4.1}, "CCSD(T) against ωB97M-V": {"on_each_member's_sign": {"agree": 4, "disagree": 0}, "on_each_pair's_order": {"agree": 5, "disagree": 0, "too_close_to_tell": 1}, "mean_difference": -3.72, "mean_absolute_difference_as_percent_of_the_mean_size": 2.2, "mean_absolute_difference_in_changes_between_members_as_percent_of_their_mean_size": 3.8}}}, {"quantity": "the saddle point's enthalpy over the separate reactants at 298 K, in kJ/mol", "methods_and_checks": ["Single points, in Gaussian bases, on PBE0-D3(BJ) structures, with shared vibrational and spin–orbit terms. CCSD(T) is in a triple-zeta basis, with MP2's correction to quadruple zeta. A member may never have been made. The check that follows covers only the members that are marked as within it. A check on 9 measured activation energies (of β-hydride elimination from alkyls of B, Al and Ga, and of the decay of SiH4, Si2H6 and GeH4) missed its marks, as only 5 gave a saddle in PBE0. With ωB97M-V added for such saddles, 9 of the same cases give one, and ωB97M-V is off by a mean of 10 kJ/mol (6.3%), and most on Si2H6, whose saddle lies under its products. Its changes between like molecules are 83% off, and too few are clear for a verdict."], "members": [{"member": "GeH3(vinyl) (Z = H)", "ωB97M-V": 379.0, "PBE0-D3(BJ)": 373.8, "r²SCAN-D4": 362.4, "ωB97M(2)": 388.8, "CCSD(T)": 390.6}, {"member": "GeMe3(vinyl) (Z = Me)", "ωB97M-V": 354.4, "PBE0-D3(BJ)": 345.1, "r²SCAN-D4": 333.4, "ωB97M(2)": 361.9, "CCSD(T)": 363.4}, {"member": "Ge(vinyl)4 (Z = vinyl, vinyl)", "ωB97M-V": 363.6, "PBE0-D3(BJ)": 351.0, "r²SCAN-D4": 334.5, "ωB97M(2)": 370.0, "CCSD(T)": 370.5}, {"member": "Ge(vinyl)Cl3 (Z = Cl)", "ωB97M-V": 402.3, "PBE0-D3(BJ)": 397.3, "r²SCAN-D4": 388.1, "ωB97M(2)": 408.7, "CCSD(T)": 410.7}], "agreement": {"margin": 4.0, "all methods": {"on_each_member's_sign": {"agree": 4, "disagree": 0}, "on_each_pair's_order": {"agree": 5, "disagree": 0, "too_close_to_tell": 1}}, "PBE0-D3(BJ) against ωB97M-V": {"on_each_member's_sign": {"agree": 4, "disagree": 0}, "on_each_pair's_order": {"agree": 6, "disagree": 0}, "mean_difference": -8.02, "mean_absolute_difference_as_percent_of_the_mean_size": 2.1, "mean_absolute_difference_in_changes_between_members_as_percent_of_their_mean_size": 16.9}, "r²SCAN-D4 against ωB97M-V": {"on_each_member's_sign": {"agree": 4, "disagree": 0}, "on_each_pair's_order": {"agree": 5, "disagree": 0, "too_close_to_tell": 1}, "mean_difference": -20.2, "mean_absolute_difference_as_percent_of_the_mean_size": 5.4, "mean_absolute_difference_in_changes_between_members_as_percent_of_their_mean_size": 30.9}, "ωB97M(2) against ωB97M-V": {"on_each_member's_sign": {"agree": 4, "disagree": 0}, "on_each_pair's_order": {"agree": 6, "disagree": 0}, "mean_difference": 7.52, "mean_absolute_difference_as_percent_of_the_mean_size": 2.0, "mean_absolute_difference_in_changes_between_members_as_percent_of_their_mean_size": 7.1}, "CCSD(T) against ωB97M-V": {"on_each_member's_sign": {"agree": 4, "disagree": 0}, "on_each_pair's_order": {"agree": 6, "disagree": 0}, "mean_difference": 8.97, "mean_absolute_difference_as_percent_of_the_mean_size": 2.4, "mean_absolute_difference_in_changes_between_members_as_percent_of_their_mean_size": 9.2}}}]}